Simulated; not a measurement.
{"formula": "RbTbS2", "space_group": "R-3m", "property": "effective masses", "method": {"name": "r²SCAN+rVV10 without spin–orbit coupling or phonons, as the bare bands' conductivity masses, averaged over each edge's carriers at 300 K", "program": "Our DFT code and BoltzTraP2 26.3.1", "known_error": "We have no test with 4f electrons in the core, and in our tests against HSE06 with spin–orbit coupling, r²SCAN's mean masses were 8% off for the electrons of 12 semiconductors and 13% off for the holes of nine, which were mostly too light."}, "notes": ["A carrier's mass is the harmonic mean over directions.", "The distance to the next band is the least at one k-point, among the states within 0.1 eV of the edge.", "Real 4f levels, which are left out, can lie within the gap, and then take the place of a band edge.", "Spin–orbit coupling splits a degenerate valence top, and can make the holes' density-of-states mass lighter.", "Coordinates of k are in the reciprocal axes of the conventional cell.", "The remaining notes are on the crystal's structure and ground state.", "Tb is calculated as trivalent, with its 4f electrons held in the core, so their moment and levels are left out. Its PAW file is pslibrary's, regenerated with an added f projector that was set by agreement with VASP.", "The gap in r²SCAN+rVV10 is usually too narrow, but the 4f levels that are left out, above all Pr's and Tb's, can really lie inside a wide gap, and make the real one narrower still."], "structure": {"cell": {"a": 4.058, "c": 22.838}, "sites": [["Rb", "3a", 0, 0, 0], ["Tb", "3b", 0, 0, 0.5], ["S", "6c", 0, 0, 0.2315]], "relaxed_in": "r²SCAN+rVV10", "starting_structure": "a measured one from the Crystallography Open Database"}, "values": {"electron_mass_mₑ": 0.53, "electron_masses_by_direction_mₑ": {"in the ab plane": 0.48, "along c": 0.67}, "electron_density_of_states_mass_mₑ": 1.3, "effective_density_of_conduction_states_at_300_K_per_cm3": 3.8e+19, "conduction_bottom_at": "zone-boundary point k = (0, 0.5, 1)", "distance_to_the_next_conduction_band_eV": 2.68, "hole_mass_mₑ": 0.86, "hole_masses_by_direction_mₑ": {"in the ab plane": 0.62, "along c": 4.2}, "hole_density_of_states_mass_mₑ": 1.8, "effective_density_of_valence_states_at_300_K_per_cm3": 5.8e+19, "valence_top_at": "Γ", "distance_to_the_next_valence_band_eV": 0.0}, "ground_state": {"method": "r²SCAN+rVV10", "program": "our DFT code", "energy_above_hull_meV_per_atom": 0, "magnetic_order_without_4f_moments": "none"}, "notes_on_the_results": {"notes": ["Two bands meet at the valence top."]}, "run_times": {"this_property": ["Our DFT code, r²SCAN+rVV10 single point with band energies, 6 runs (4 atoms, 100 k-points): from 6 s (bands at 58 k-points) to 11 s (bands at 249 k-points) on 4 vCPUs (AMD EPYC), summing to 53 s.", "BoltzTraP2, band interpolation and Boltzmann transport (4 atoms, 4 bands, 629 irreducible k-points): 42 s on 4 vCPUs (AMD EPYC).", "Together these used 6.3 vCPU-minutes."]}}